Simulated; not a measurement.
{"formula": "Zr2OS3", "space_group": "C2/m", "property": "spin–orbit splittings at the band edges", "method": {"name": "r²SCAN with spin–orbit coupling", "program": "dft", "known_error": "In our tests on 11 semiconductors with no atom heavier than tellurium, r²SCAN's split-off energies were typically 5% under the measured ones (in Carrier and Wei, arXiv:cond-mat/0403409), while its gaps are usually too narrow, and its spin splittings have had only one test against measurement (Sakano et al., arXiv:1205.3005)."}, "notes": ["The bands, and so the gap, were made self-consistent with spin–orbit coupling, with no atom moved.", "The crystal has an inversion, which with time reversal keeps every level twofold, so no band's spins are split.", "Coordinates of k are in the reciprocal axes of the conventional cell.", "The remaining notes are on the crystal's structure and ground state.", "The gap in r²SCAN is typically 20 to 30% too narrow, by our tests."], "structure": {"cell": {"a": 14.37, "b": 3.705, "c": 9.599, "beta": 117.14}, "sites": [["Zr", "4i", 0.0967, 0, 0.4405], ["Zr", "4i", 0.3541, 0, 0.188], ["O", "4i", 0.0698, 0, 0.6446], ["S", "4i", 0.1559, 0, 1.0009], ["S", "4i", 0.2749, 0, 0.3806], ["S", "4i", 0.4512, 0, 0.7602]], "relaxed_in": "r²SCAN", "starting_structure": "a calculated one from the Alexandria database"}, "values": {"r²SCAN_gap_without_the_coupling_eV": 1.4, "r²SCAN_gap_with_the_coupling_eV": 1.4, "valence_top_at": "Γ", "conduction_bottom_at": "near k = (0.99, 0.22, −0.49)", "valence_spin_splitting_meV": 0, "valence_spin_splitting_coefficient_α_eV_Å": 0, "conduction_spin_splitting_meV": 0, "conduction_spin_splitting_coefficient_α_eV_Å": 0}, "ground_state": {"method": "r²SCAN", "program": "dft", "energy_above_hull_meV_per_atom": 81, "magnetic_order": "none"}, "notes_on_the_results": {"notes": ["Without the coupling, neither edge is a threefold level that lies clear of the other bands, so no split-off energy is given."]}, "run_times": {"this_property": ["r²SCAN+SOC single point with band energies (12 atoms, 48 k-points, with a search for the band edges over many further k-points): 11 s on 16 vCPUs (AMD EPYC)."]}}